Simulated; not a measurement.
{"series": "A metal's adatom takes a ligand from the terrace and desorbs (the metal and its face: Ru on Ru(0001); the element that it takes: F; its other ligands, which are O atoms: 1; the atoms of that element on the cell's terrace: 1)", "what_changes": "the atoms of that element that it already has", "about": "These values are gathered from the members' own records, and the series may have further members that aren't given here. A pair of members is compared in the methods that have both. The methods disagree on it if two put it in opposite orders, each by more than any stated margin, and it's otherwise too close to tell if one is within that margin. Signs are counted likewise. A percentage is null where the mean size is within the margin. Agreement between methods doesn't show that they're right.", "quantities": [{"quantity": "the barrier to the ligand's uptake, from the lowest earlier minimum, in eV", "methods_and_checks": ["Plane-wave PAW DFT on slabs in the DFT code, with no zero-point terms. A learned potential proposed the structures, r²SCAN+rVV10 converged them, and any other method is a single point on those. This sort of step hasn't been checked against measurements. In a related check of 14 measured bonds of H, O, Cl and I atoms to metals, r²SCAN+rVV10 overbound by a mean 12% (28% in the four with a halogen), where RPBE erred by 5%. RPBE has no dispersion term, so can put a state that dispersion binds, as it does a large adsorbed molecule, far too high. The methods' agreement is therefore also counted without it. Each member's path starts from just one arrangement. So a difference of several tenths of an eV, or as much as a barrier itself, may only reflect the side from which the ligand comes, or a missed path."], "members": [{"member": "0", "note": "Its own record lists a doubt. The barrier's saddle is that of the approach across the terrace, with the new bond's atoms still 3.0 Å apart.", "r²SCAN+rVV10": 0.35, "rev-vdW-DF2": 0.3, "RPBE": 0.23}, {"member": "1", "note": "Its own record lists a doubt. ", "r²SCAN+rVV10": 0.43, "rev-vdW-DF2": 0.42, "RPBE": 0.49}, {"member": "2", "note": "Its own record lists a doubt. Its path ends 0.38 eV above the lowest adsorbed product found. ", "r²SCAN+rVV10": 0.61, "rev-vdW-DF2": 0.57, "RPBE": 0.57}], "agreement": {"margin": 0.03, "all methods but RPBE": {"on_each_member's_sign": {"agree": 3, "disagree": 0}, "on_each_pair's_order": {"agree": 3, "disagree": 0}}, "all methods": {"on_each_member's_sign": {"agree": 3, "disagree": 0}, "on_each_pair's_order": {"agree": 3, "disagree": 0}}, "rev-vdW-DF2 against r²SCAN+rVV10": {"on_each_member's_sign": {"agree": 3, "disagree": 0}, "on_each_pair's_order": {"agree": 3, "disagree": 0}, "mean_difference": -0.0333, "mean_absolute_difference_as_percent_of_the_mean_size": 7.2, "mean_absolute_difference_in_changes_between_members_as_percent_of_their_mean_size": 15.4}, "RPBE against r²SCAN+rVV10": {"on_each_member's_sign": {"agree": 3, "disagree": 0}, "on_each_pair's_order": {"agree": 3, "disagree": 0}, "mean_difference": -0.0333, "mean_absolute_difference_as_percent_of_the_mean_size": 15.8, "mean_absolute_difference_in_changes_between_members_as_percent_of_their_mean_size": 69.2}}}, {"quantity": "the reaction energy of the ligand's uptake, to the lowest adsorbed product found, in eV", "methods_and_checks": ["Plane-wave PAW DFT on slabs in the DFT code, with no zero-point terms. A learned potential proposed the structures, r²SCAN+rVV10 converged them, and any other method is a single point on those. This sort of step hasn't been checked against measurements. In a related check of 14 measured bonds of H, O, Cl and I atoms to metals, r²SCAN+rVV10 overbound by a mean 12% (28% in the four with a halogen), where RPBE erred by 5%. RPBE has no dispersion term, so can put a state that dispersion binds, as it does a large adsorbed molecule, far too high. The methods' agreement is therefore also counted without it."], "members": [{"member": "0", "note": "Its own record lists a doubt.", "r²SCAN+rVV10": -0.43}, {"member": "1", "note": "Its own record lists a doubt.", "r²SCAN+rVV10": 0.15, "rev-vdW-DF2": 0.15, "RPBE": 0.25}, {"member": "2", "note": "Its own record lists a doubt.", "r²SCAN+rVV10": 0.16, "rev-vdW-DF2": 0.25, "RPBE": 0.14}]}, {"quantity": "the desorption energy of the lowest adsorbed product found, in eV", "methods_and_checks": ["Plane-wave PAW DFT on slabs in the DFT code, with no zero-point terms. A learned potential proposed the structures, r²SCAN+rVV10 converged them, and any other method is a single point on those. This sort of step hasn't been checked against measurements. In a related check of 14 measured bonds of H, O, Cl and I atoms to metals, r²SCAN+rVV10 overbound by a mean 12% (28% in the four with a halogen), where RPBE erred by 5%. RPBE has no dispersion term, so can put a state that dispersion binds, as it does a large adsorbed molecule, far too high. The methods' agreement is therefore also counted without it."], "members": [{"member": "0", "note": "Its own record lists a doubt.", "r²SCAN+rVV10": 5.22, "rev-vdW-DF2": 5.11, "RPBE": 3.8}, {"member": "1", "note": "Its own record lists a doubt.", "r²SCAN+rVV10": 4.61, "rev-vdW-DF2": 4.37, "RPBE": 2.97}, {"member": "2", "note": "Its own record lists a doubt.", "r²SCAN+rVV10": 5.07, "rev-vdW-DF2": 4.49, "RPBE": 3.04}], "agreement": {"margin": 0.03, "all methods but RPBE": {"on_each_member's_sign": {"agree": 3, "disagree": 0}, "on_each_pair's_order": {"agree": 3, "disagree": 0}}, "all methods": {"on_each_member's_sign": {"agree": 3, "disagree": 0}, "on_each_pair's_order": {"agree": 3, "disagree": 0}}, "rev-vdW-DF2 against r²SCAN+rVV10": {"on_each_member's_sign": {"agree": 3, "disagree": 0}, "on_each_pair's_order": {"agree": 3, "disagree": 0}, "mean_difference": -0.31, "mean_absolute_difference_as_percent_of_the_mean_size": 6.2, "mean_absolute_difference_in_changes_between_members_as_percent_of_their_mean_size": 77.0}, "RPBE against r²SCAN+rVV10": {"on_each_member's_sign": {"agree": 3, "disagree": 0}, "on_each_pair's_order": {"agree": 3, "disagree": 0}, "mean_difference": -1.7, "mean_absolute_difference_as_percent_of_the_mean_size": 34.2, "mean_absolute_difference_in_changes_between_members_as_percent_of_their_mean_size": 100.0}}}, {"quantity": "the reaction energy, to the product in the gas, in eV", "methods_and_checks": ["Plane-wave PAW DFT on slabs in the DFT code, with no zero-point terms. A learned potential proposed the structures, r²SCAN+rVV10 converged them, and any other method is a single point on those. This sort of step hasn't been checked against measurements. In a related check of 14 measured bonds of H, O, Cl and I atoms to metals, r²SCAN+rVV10 overbound by a mean 12% (28% in the four with a halogen), where RPBE erred by 5%. RPBE has no dispersion term, so can put a state that dispersion binds, as it does a large adsorbed molecule, far too high. The methods' agreement is therefore also counted without it."], "members": [{"member": "0", "note": "Its own record lists a doubt.", "r²SCAN+rVV10": 4.79, "rev-vdW-DF2": 4.65, "RPBE": 3.29}, {"member": "1", "note": "Its own record lists a doubt.", "r²SCAN+rVV10": 4.76, "rev-vdW-DF2": 4.52, "RPBE": 3.21}, {"member": "2", "note": "Its own record lists a doubt.", "r²SCAN+rVV10": 5.23, "rev-vdW-DF2": 4.74, "RPBE": 3.17}], "agreement": {"margin": 0.03, "all methods but RPBE": {"on_each_member's_sign": {"agree": 3, "disagree": 0}, "on_each_pair's_order": {"agree": 2, "disagree": 0, "too_close_to_tell": 1}}, "all methods": {"on_each_member's_sign": {"agree": 3, "disagree": 0}, "on_each_pair's_order": {"agree": 0, "disagree": 2, "too_close_to_tell": 1}}, "rev-vdW-DF2 against r²SCAN+rVV10": {"on_each_member's_sign": {"agree": 3, "disagree": 0}, "on_each_pair's_order": {"agree": 2, "disagree": 0, "too_close_to_tell": 1}, "mean_difference": -0.29, "mean_absolute_difference_as_percent_of_the_mean_size": 5.9, "mean_absolute_difference_in_changes_between_members_as_percent_of_their_mean_size": 74.5}, "RPBE against r²SCAN+rVV10": {"on_each_member's_sign": {"agree": 3, "disagree": 0}, "on_each_pair's_order": {"agree": 0, "disagree": 2, "too_close_to_tell": 1}, "mean_difference": -1.7, "mean_absolute_difference_as_percent_of_the_mean_size": 34.6, "mean_absolute_difference_in_changes_between_members_as_percent_of_their_mean_size": 119.1}}}]}